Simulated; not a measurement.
{"formula": "LaMg2Au2Zn2", "space_group": "R-3m", "property": "optical response and colour of a metal", "method": {"name": "r²SCAN", "program": "dft", "known_error": "In our tests on 21 metals, its reflectance near 633 nm missed the measured one by 4 percentage points in the median, but by 19 to 28 in copper, TiN and AuAl₂, and in an earlier test by 38 in VN."}, "notes": ["The spectrum is that of independent particles, without local fields or spin–orbit coupling. The free electrons' damping isn't calculated, but taken as 0.1 eV. The transitions between bands are smeared by 0.1 eV, and their lifetimes, which would smooth peaks and dips, are left out.", "A reflectance is a flat surface's at normal incidence, and the colour is that of its mirror reflection in daylight. They and ε are means over polarisations. The film is free-standing and has that mean ε, and the sunlight is AM1.5G. The sphere is far smaller than the wavelength, and a value for a range is a mean over photon energy.", "r²SCAN puts the filled d bands of Au too high, so any transitions from them begin too low, in a true metal by some tenths of an eV. r²SCAN misplaces the f levels of La, so the transitions from or to them are unreliable.", "The lowest plasmon is taken as the first energy at which ε₁ rises through zero with an ε₂ under 2, or under 5 if that zero is sharp. The strongest peak of energy loss can lie far higher. Over 8 eV ε₁ often grazes zero, so the plasmon can be many eV wide, and another zero could have counted. Its energy hasn't been tested against measurement."], "values": {"unscreened_plasma_energy_of_free_electrons_eV": 5.3, "least_unscreened_plasma_energy_over_polarisations_eV": 4.23, "polarisation_of_plasmon_and_onset": "across c", "lowest_plasmon_eV": 11.11, "interband_onset_eV": null, "reflectance_percent": {"450 nm": 48, "550 nm": 52, "633 nm": 58, "650 nm": 59}, "permittivity_at_633_nm": {"ε1": -6.0, "ε2": 12}, "interband_ε2": {"0.5 eV": 62, "0.75 eV": 45, "1 eV": 25, "1.25 eV": 18, "1.5 eV": 12, "2 eV": 11, "3 eV": 8.6, "5 eV": 6.5}, "plasmonic_quality_−ε1/ε2_at_633_nm": 0.49, "colour_CIELAB": {"L*": 78, "a*": 2, "b*": 5, "C*": 6}, "sunlight_absorbed_by_an_opaque_piece_percent": 35, "daylight_through_a_10_nm_film_percent": 37, "width_of_hyperbolic_range_eV": 0.0, "absorption_of_a_small_sphere_in_water_um2_per_um3": {"400 to 700 nm": 26, "700 to 1350 nm": 5.7}, "mean_interband_ε2_from_800_to_2500_nm": 30}, "structure": {"cell": {"a": 4.521, "c": 24.857}, "sites": [["La", "3a", 0, 0, 0], ["Mg", "6c", 0, 0, 0.1344], ["Au", "6c", 0, 0, 0.2469], ["Zn", "6c", 0, 0, 0.4164]], "relaxed_in": "r²SCAN", "starting_structure": "a calculated one from the Alexandria database"}, "ground_state": {"method": "r²SCAN", "program": "dft", "energy_above_hull_meV_per_atom": 40, "magnetic_order": "none"}, "notes_on_the_results": {"notes": ["The free electrons' plasma energy is 5.30 eV (5.8 across c and 4.2 along c). The plasmon is given for light polarised across c, where the crystal conducts best. With the transitions between bands, the lowest plasmon lies at 11.11 eV, where that polarisation's ε₁ rises through zero and ε₂, with the free electrons' part, is 1.1.", "For light polarised across c, the ε₂ of the transitions between bands is already over 1 at 0.3 eV, the lowest energy that is looked at, so no onset is given. A clear window, in which it stays under 1 just above the plasmon, is looked for only where the plasmon lies under 5 eV.", "The absorption of a small sphere of it in water has no strong, clear peak between 0.5 and 5 eV, but rises to 71 μm² per μm³ by 5 eV. The sphere's plasmon needs ε₁ near −3.5 and a small ε₂.", "From 3.04 eV to 3.26 eV, ε₁ is negative for one polarisation and positive for another. But to count as hyperbolic it has to be larger in size than ε₂ in both, and no such range is 0.05 eV wide. Within that stretch it comes nearest at 3.16 eV, where ε is −2.6 + 7.7i across c and 0.72 + 9.9i along c."]}, "run_times": {"this_property": ["r²SCAN single point with independent-particle optics (7 atoms, 400 k-points, 103 bands, k·p interpolation between the k-points): 61 s on 4 vCPUs (AMD EPYC)."]}}